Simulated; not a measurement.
{"formula": "YAgS2", "space_group": "P-42_1m", "property": "refractive index and optical absorption", "method": {"name": "r²SCAN by independent particles, moved to HSE06's gap, without excitons, local fields, phonons or spin–orbit coupling", "program": "dft", "known_error": "In our tests on 54 crystals with direct gaps over 1.2 eV, it missed the refractive index measured below the gap by 3% on average, while Abbe numbers were about a quarter too high, and absorption near the edge was often only half the measured."}, "notes": ["The onsets share the error of HSE06's gap. In our tests on 80 compounds of Cu or Ag, HSE06 missed the measured gap by 0.35 eV on average, and was usually too narrow.", "The remaining notes are on the crystal's structure and ground state.", "r²SCAN puts Cu's and Ag's filled d levels too high, so such a compound's gap is typically 0.6 to 1.1 eV too narrow, and can close."], "structure": {"cell": {"a": 6.545, "c": 4.093}, "sites": [["Ag", "2a", 0, 0, 0], ["Y", "2c", 0, 0.5, 0.2335], ["S", "4e", 0.2004, 0.7004, 0.7352]], "relaxed_in": "r²SCAN", "starting_structure": "a calculated one from the Open Quantum Materials Database"}, "values": {"refractive_index_at_long_wavelengths": 2.56, "electronic_permittivity": 6.56, "refractive_index_at_589_nm": 2.76, "refractive_index_at_589_nm_by_polarisation": {"across c": 2.79, "along c": 2.69}, "birefringence_at_long_wavelengths": 0.09, "birefringence_at_589_nm": 0.094, "abbe_number": null, "onset_of_direct_absorption_at_1_per_μm_eV": 2.81, "onset_above_band_gap_eV": 0.58, "onset_of_direct_absorption_at_10_per_μm_eV": 3.31, "direct_absorption_at_589_nm_per_μm": 0, "efficiency_of_an_ideal_solar_cell_0.5_μm_thick_by_direct_absorption_percent": 5.2}, "ground_state": {"method": "r²SCAN", "program": "dft", "energy_above_hull_meV_per_atom": 0, "magnetic_order": "none"}, "notes_on_the_results": {"notes": ["Every transition is moved up by 0.60 eV, which makes the least direct gap 2.23 eV, as in HSE06. That is also its band gap.", "The transition across r²SCAN's least direct gap, at Γ, is forbidden or nearly so: its Kane energy 2|p|²/m is under 0.01 eV. The first transition at that point whose mean Kane energy is 1 eV or more lies 0.56 eV higher.", "Direct absorption that is under 1 per μm, but can still matter in a thick piece, begins at the least direct gap of 2.23 eV.", "Some polarisation reaches 1 per μm at 2.78 eV, and at 3.10 eV all of them do, a spread of 0.32 eV. By axis, it is first reached at 3.10 eV across c and 2.78 eV along c.", "Up to 9 eV, the mean ε₂, smoothed, has peaks of 6.2 at 3.6 eV, 9.6 at 4.5 eV and 7.1 at 7.9 eV.", "The mean index rises by 0.1902 from 656 to 486 nm, for an Abbe number of 9.2, which doesn't count, since the crystal absorbs at or near those wavelengths.", "Sunlight (AM1.5G) offers 10.2 mA/cm² above the band gap of 2.23 eV, of which a film 500 nm thick on a mirror, with no reflection at its front, absorbs 3.0. With only the radiative loss of a perfect absorber with that gap, a film's efficiency would be 5.2%."]}, "run_times": {"this_property": ["HSE06 single point with band energies (8 atoms, 54 k-points, bands at 4 k-points): 20 s on 16 vCPUs (AMD EPYC).", "r²SCAN single point with independent-particle optics, 2 runs (8 atoms, 90 k-points): 10 s (1 k-point for the optics, 24 empty bands) and 2.4 min (44 empty bands) on 4 vCPUs (AMD EPYC).", "Together these used 15 vCPU-minutes."]}}